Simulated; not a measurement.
{"formula": "Ba2TiO4", "space_group": "P2_1/c", "property": "relaxed structure and ground state", "method": {"name": "revPBE+D3", "program": "dft", "in_general": "The crystal is relaxed with density functional theory in a plane-wave PAW code, using revPBE+D3, with spin. That is revPBE, a GGA functional, with the D3(BJ) correction for dispersion forces. DFT starts from a learned potential's guess (PET-MAD or PET-OMat) where that lies near the starting structure, and from the starting structure too where the guess goes far. A few collinear magnetic orders are tried wherever a moment survives, and the relaxation keeps the starting symmetry unless such an order lowers it. All this is at 0 K, for perfectly ordered crystals, without zero-point energy, spin–orbit coupling or a Hubbard U."}, "values": {"volume_Å3_per_atom": 17.77, "density_g_per_cm3": 5.16, "formation_energy_eV_per_atom": -3.005, "band_gap_eV": 4.41, "least_direct_gap_eV": 4.51, "magnetic_order": "none"}, "structure": {"cell": {"a": 6.15, "b": 7.682, "c": 11.884, "beta": 117.57}, "sites": [["Ba", "4e", 0.026, -0.0019, 0.3006], ["Ba", "4e", 0.3072, 0.159, 0.0747], ["Ti", "4e", 0.3445, 0.7193, 0.0832], ["O", "4e", 0.1418, 0.6758, 0.6377], ["O", "4e", 0.2625, 0.6801, 0.4281], ["O", "4e", 0.2806, 0.0109, 0.5644], ["O", "4e", 0.3311, 0.2413, 0.8084]], "relaxed_in": "revPBE+D3", "starting_structure": "a measured one from the Crystallography Open Database", "before_relaxation": {"space_group": "P2_1/c", "cell": {"a": 6.096, "b": 7.681, "c": 11.902, "beta": 117.77}, "sites": [["Ba", "4e", 0.0285, 0.0002, 0.3006], ["Ba", "4e", 0.31, 0.1588, 0.0754], ["Ti", "4e", 0.3413, 0.7202, 0.0824], ["O", "4e", 0.1445, 0.6757, 0.6396], ["O", "4e", 0.2505, 0.6801, 0.4267], ["O", "4e", 0.2872, 0.0066, 0.569], ["O", "4e", 0.3333, 0.2366, 0.8143]]}}, "measured": ["Measured at an unlisted temperature: a = 6.096 Å, b = 7.681 Å, c = 11.902 Å and β = 117.77° (Wu and Brown, Acta Crystallographica B 29, 2009, 1973; COD 2107242). The relaxed volume is 0.9% larger. In the measured cell, the relaxed fractional coordinates put every atom within 0.08 Å of its measured place."], "notes_on_the_results": {"notes": ["Relaxed Ba₂TiO₄: space group P2_1/c, 28 atoms in the primitive cell, 17.77 Å³ per atom, 5.16 g/cm³", "Neighbours: Ba1 has 8 O at 2.69 to 2.99 Å. Ba2 has 7 O at 2.54 to 3.30 Å [1 more O at 3.49 Å]. Ti has 4 O (1 at 1.80, 1 at 1.83 and 2 at 1.84 Å) [TiO₄ tetrahedron, angles 105 to 112°]. O1 and O2 have 1 Ti at 1.84 Å and 4 Ba at 2.67 to 3.07 Å. O3 has 1 Ti at 1.80 Å and 3 Ba (1 at 2.54, 1 at 2.78 and 1 at 2.99 Å). O4 has 1 Ti at 1.83 Å and 4 Ba (3 at 2.69 to 2.82 and 1 at 3.30 Å). The shortest Ba–Ti distance is 3.38 Å and Ba–Ba 3.91 Å.", "Formation energy: −3.005 eV per atom, from bcc Ba (space group Im-3m), ω-Ti (space group P6/mmm; revPBE+D3 puts this form 19 meV per atom lower than hcp Ti) and O₂ molecules.", "Magnetism: no moments survive from a start with parallel spins.", "Band gap (revPBE+D3): 4.41 eV, indirect, from the zone-boundary point k = (0.5, 0, 0) to Γ. The least direct gap is 4.51 eV, at the zone-boundary point k = (0.5, 0, 0). Here k is in the reciprocal axes of the conventional cell."]}, "run_times": {"this_calculation": ["revPBE+D3 single point (28 atoms, 24 k-points, spin-polarised): 18 s on 4 vCPUs (AMD EPYC).", "revPBE+D3 single point (28 atoms, 80 k-points): 11 s on 16 vCPUs (Intel Xeon).", "revPBE+D3 relaxation (28 atoms, 24 k-points, 5 steps): 7 s on 16 vCPUs (AMD EPYC).", "revPBE+D3 single point with band energies, 2 runs (28 atoms, 24 k-points): 11 s (bands at 30 k-points) and 19 s (bands at 74 k-points) on 16 vCPUs (Intel Xeon).", "revPBE+D3 single point with band energies (28 atoms, 24 k-points, bands at 10 k-points): 13 s on 4 vCPUs (AMD EPYC).", "s-dftd3, D3 dispersion energies at several volumes (28 atoms): 1 s on 4 vCPUs (AMD EPYC).", "Together these used 15 vCPU-minutes."]}}